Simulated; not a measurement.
{"formula": "Sr5P8", "space_group": "C2/m", "property": "self-trapping of a carrier as a small polaron", "of": {"carrier": "hole"}, "method": {"name": "r²SCAN+rVV10 supercell at one k-point, searched from several distortions in PBEsol, with the carrier's self-interaction avoided by taking its energy from an orbital of the distorted, neutral cell and its forces from a run with a twentieth of it, and corrected for the cell's size", "program": "VASP 6.6.1, with our DFT code for the permittivities, and pydefect 0.10.1 for the correction", "known_error": "In 34 cases in oxides and halides, of which only three were free holes, it agreed with measurement on whether a carrier traps itself."}, "notes": ["A starting distortion around a single atom was calculated for P, and for no other element.", "Only a few of the crystal's bonds and sites were distorted, so a trap elsewhere isn't ruled out.", "The remaining notes are on the crystal's structure and ground state.", "The gap in r²SCAN+rVV10 is typically 20 to 30% too narrow, by our tests."], "values": {"trapping_energy_eV": 0.0}, "structure": {"cell": {"a": 7.219, "b": 12.406, "c": 7.826, "beta": 108.19}, "sites": [["Sr", "2a", 0, 0, 0], ["Sr", "4g", 0, 0.3234, 0], ["Sr", "4h", 0, 0.1651, 0.5], ["P", "4i", 0.2891, 0, 0.7391], ["P", "4i", 0.4481, 0, 0.3393], ["P", "8j", 0.2245, 0.3527, 0.7352]], "relaxed_in": "r²SCAN+rVV10", "starting_structure": "a calculated one, made by putting other elements into a structure from the Materials Project or the Crystallography Open Database and relaxing it with the learned potential PET-OMat"}, "ground_state": {"method": "r²SCAN+rVV10", "program": "our DFT code", "energy_above_hull_meV_per_atom": 5, "magnetic_order": "none"}, "notes_on_the_results": {"notes": ["The supercell has 52 atoms, and its images lie 11.4 Å apart. In that cell, at one mean-value k-point, away from Γ, VASP relaxed four starting distortions with PBEsol, and then with r²SCAN+rVV10 the lowest that stayed localised and the likeliest that didn't. In r²SCAN+rVV10, at that k-point, the undistorted cell's highest filled orbital is 85% on P and 15% on Sr, counting only what lies within spheres about the atoms.", "No self-trapped hole was found. Held on and around one P (one with 1 P and 5 Sr neighbours), it costs 0.14 eV more than a free hole at the valence-band top, and is on the verge of spreading out. So the trapping energy is given as 0. A large polaron, wider than the cell, isn't ruled out."]}, "run_times": {"this_property": ["Our DFT code, r²SCAN single point, 2 runs (13 atoms): 5 s (30 k-points) and 23 s (120 k-points) on 4 vCPUs (AMD EPYC).", "Our DFT code, r²SCAN single point with band energies, 2 runs (13 atoms, 30 k-points): 6 s (bands at 46 k-points) and 10 s (bands at 78 k-points) on 16 vCPUs (AMD EPYC).", "Our DFT code, r²SCAN single point with band energies, 2 runs (13 atoms, 30 k-points): 13 s (bands at 10 k-points) and 14 s (bands at 30 k-points) on 4 vCPUs (AMD EPYC).", "Our DFT code, r²SCAN DFPT Γ-point phonons, permittivity and Born charges with their ground state (13 atoms, 84 k-points, further k-points of its own for the field's response): 74 s on 16 vCPUs (AMD EPYC).", "pydefect, finite-size charge corrections, 4 runs: 2 s each on 4 vCPUs (Intel Xeon), summing to 8 s."]}}